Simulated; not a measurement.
{"material": "amorphous B₇₇N₂₃ at 2.169 g/cm³", "family": "covalent amorphous films", "design": {"base": "B", "second": "N", "second_percent": 23, "third": null, "third_percent": 0, "fourth": null, "fourth_percent": 0, "packing": 74}, "nominal_atomic_percent": {"B": 77.0, "N": 23.0}, "method": "Learned potentials (NEPs) cooled 6 melts of about 100 atoms (starting temperature 3000 to 3900 K) at 6.6 to 8.5 K/ps, at the design's density. Of several coolings of each, the amorphous one of lowest energy was annealed by the learned potential PET-MAD. The amorphous ones were 6 from NEP89. r²SCAN+rVV10 then relaxed each glass's atoms at 0 K. Springs hindered gas molecules from forming while it was hot, and where there is Si they also hinder any O from bonding to C or H. The density is an input. So fast a quench leaves far more dangling bonds than a real film has, and the composition may really crystallise or unmix. VASP then calculated the cells in r²SCAN+rVV10 at one k-point, without spin. A cell counts as relaxed if no force is over 0.15 eV/Å. A learned potential proposes how the ions follow a strain or a field, and directions in which it slides are pinned. That can leave one cell's modulus a fifth too high. The moduli are Voigt's averages, an upper bound. Neighbours are counted within 0.4 Å of the sum of their covalent radii but not across four-membered rings, and their means are over the atoms other than hydrogen. The mean bond length averages each kind of bond's median, and leaves out bonds to hydrogen. The formation energy is from the elements' crystals and molecules, whose runs had their own cutoff and k-meshes, with no correction. The electrons' responses are plain r²SCAN's. The spectrum is of independent electrons on a finer mesh, with the empty bands raised by HSE06's shift. The index is at 633 nm, from ε∞ in a finite field, with that spectrum's dispersion. A defect's absorption can pull a cell's index below √ε∞.", "check_against_measurements": {"summary": "Against measurements on deposited films, at their measured densities, this method's mean error, and its root-mean-square error in a change, were: Young's modulus 15% high and 31% (9 cases, and 4 with no value); index 31% high and 76% (10 cases, and 7 with no value); dielectric constant κ 4% low and 23% (13 cases, and 1 with no value). Over amorphous materials of all sorts, they were 1% high and 2% for 50 bond lengths, and 1% high and 13% for 53 coordination numbers. The index did no better than predicting no change. No formation energy or thermal conductivity was compared.", "properties": {"Young's modulus": {"bar": "missed, with an error in a change of 31%, against a bar of 22% and 143% for predicting no change", "least_change_taken_as_resolved": "37%"}, "dielectric constant κ": {"bar": "missed, with an error in a change of 23%, against a bar of 15% and 40% for predicting no change", "least_change_taken_as_resolved": "27%"}, "mean bond length": {"bar": "missed, with an error in a change of 2.7% among films, against a bar of 2% and 22% for predicting no change", "least_change_taken_as_resolved": "4%"}, "mean coordination number": {"bar": "missed, with an error in a change of 13% (15% among films), against a bar of 10% and 69% for predicting no change", "least_change_taken_as_resolved": "17%"}}, "failed": {"refractive index": "an error in a change of 76%, against a bar of 3.5% and 18% for predicting no change"}}, "caution": "Some of these results are doubtful; see the notes after them.", "density_g_per_cm3": {"mean": 2.169, "standard_error": 0.0, "cells": 6}, "youngs_modulus_gpa": {"mean": 228.124, "standard_error": 5.369, "cells": 5}, "mean_coordination": {"mean": 4.343, "standard_error": 0.038, "cells": 6}, "mean_bond_length_angstrom": {"mean": 1.674, "standard_error": 0.003, "cells": 6}, "formation_energy_ev_per_atom": {"mean": -0.233, "standard_error": 0.012, "cells": 6}, "pressure_gpa": {"mean": -2.314, "standard_error": 0.46, "cells": 6}, "reuss_lower_bound_on_youngs_modulus_gpa": 201.009, "neighbours": {"B": {"B": {"number": 3.779, "median_distance_angstrom": 1.777}, "N": {"number": 0.931, "median_distance_angstrom": 1.465}}, "N": {"B": {"number": 3.116, "median_distance_angstrom": 1.465}}}, "notes_on_the_results": {"remarks": ["Cell 1 gave no response to a field. Its Born charges missed their sum rule by over 0.1 e an atom, as a stalled run's can, and it is left out.", "Cell 2 gave no response to a field. The electrons didn't reach self-consistency.", "Cell 3 gave no ions' response. The learned potential, which proposes the ions' moves, kept sliding into other minima.", "Cell 4 gave no response to a field. Its ε∞ was very uneven or far too large, as a level in the gap can make it, and is left out.", "Cell 6 gave no elastic constants. The learned potential, which proposes the ions' moves, kept sliding into other minima.", "Cell 3's response to a field is kept, but is doubtful. Its gap in r²SCAN is under 0.25 eV on the spectrum's finer mesh, and defect levels often inflate such a cell's ε∞, which here is 10.7.", "HSE06's highest filled and lowest empty levels at Γ, which may be a defect's, lie 0.75, 0.83, 0.74, 0.79 eV apart in the cells. It puts the six levels on each side of the gap 0.55 eV further apart, on average, than r²SCAN does."]}, "run_times": ["melt and quenches on learned NEPs in LAMMPS, and an anneal on PET-MAD-S 1.6, 6 runs (100 atoms): 3,589 to 3,844 s each on 4 vCPUs (AMD EPYC).", "r²SCAN+rVV10 relaxation in VASP, 6 runs (100 atoms): 302 to 1,402 s each on 16 vCPUs (AMD EPYC, Intel Xeon).", "r²SCAN response to a field in VASP, 3 runs (100 atoms): 595 to 2,647 s each on 16 vCPUs (AMD EPYC).", "a step, with no result: 2,351 s on 16 vCPUs (AMD EPYC).", "r²SCAN+rVV10 elastic constants in VASP, 5 runs (100 atoms): 580 to 1,482 s each on 16 vCPUs (AMD EPYC, Intel Xeon).", "HSE06 levels in VASP, 4 runs (100 atoms): 34 to 73 s each on 16 vCPUs (AMD EPYC, Intel Xeon).", "r²SCAN optical spectrum in VASP, 4 runs (100 atoms): 137 to 142 s each on 16 vCPUs (AMD EPYC).", "r²SCAN response to a field in VASP, with no result: 2,673 s on 16 vCPUs (Intel Xeon).", "r²SCAN+rVV10 force constants in VASP, with no result: 221 s on 16 vCPUs (Intel Xeon).", "r²SCAN+rVV10 force constants in VASP (100 atoms): 392 s on 16 vCPUs (AMD EPYC).", "r²SCAN+rVV10 elastic constants in VASP, with no result: 230 s on 16 vCPUs (AMD EPYC)."]}